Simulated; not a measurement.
{"title": "InCl₃ leaving (*Cl)₂(*O)₂(*OH)InCl, on bare bixbyite In₂O₃(111) (after 3 HCl)", "sort": "desorption of a product", "process": "chemical etching, by neutral molecules or atoms in a vacuum, with no ions, light or solvent", "equation": "(*Cl)₂(*O)₂(*OH)InCl → the surface without it + InCl₃(g)", "notation": "A star marks an atom that is bound to the rest of the solid, a dot a dangling bond, and (g) one molecule or atom in the gas.", "surface": "bare bixbyite In₂O₃(111). The surface had already been through *In + *O + HCl(g) → *In–Cl + *O–H. Then came *InCl + *O + HCl(g) → *InCl–Cl + *O–H. Then came *InCl₂ + *O + HCl(g) → *InCl₂–Cl + *O–H. Each earlier step gave the lowest such product that a search found, whatever its barrier. A freer search of one of those steps ended with another bond broken, and the search for this step didn't start from that form, whatever its energy.", "series": [{"series": "A surface atom desorbs with its end groups (the earlier steps: 3 × HCl on one cation; what leaves with it: Cl₃)", "what_changes": "the surface and its site", "here": "bare bixbyite In₂O₃(111); In"}, {"series": "A surface atom desorbs with its end groups (the surface: bare bixbyite In₂O₃(111); the earlier steps: 3 × HX on one In; what leaves with it: X₃; the atom: In)", "what_changes": "the halogen X", "here": "Cl"}], "method": {"slab": "The slab was cut from the bulk crystal, with 3 trilayers, of which the lowest is held. Its back is bare and relaxed. For this record DFT relaxed all but the 40 held atoms of the slab's 126 (In₄₈H₃O₇₂Cl₃), in a periodic cell of 14.32 by 14.32 Å at 120° (1.78 nm²) that is 25 Å high. The cell's sides and the held atoms' places were set beforehand, with our DFT code, another plane-wave PAW code.", "dft": "Plane-wave PAW DFT in VASP 6.6.1, with a cutoff of 500 eV, the Γ point alone, Gaussian smearing of 0.01 eV and a dipole correction. Each gas is one molecule in a box, at the same cutoff. The PAW datasets are VASP's Cl_h, H_GW, In_d and O_GW_new, whose projectors are applied in real space on slabs. Structures were converged on r²SCAN+rVV10's own forces, to 0.03 eV/Å unless a doubt says otherwise, by our optimiser, in which a learned potential only chooses the next point. Each energy is then a single point from a fresh start, with its total moment held at a whole number. Where a closed shell on a slab had orbitals that polarise easily, or a narrow gap, a start with opposed moments was tried too, and a triplet if that won, if the gap was narrow or, in r²SCAN+rVV10, if one atom had filled and empty levels close together. A molecule with a small gap was tried at other total moments. Other methods began from r²SCAN+rVV10's moments, and on a slab kept an open shell's total. The lowest state is given, and that search can miss a lower one. The values in HSE06-D3(BJ), rev-vdW-DF2 and RPBE are such single points on r²SCAN+rVV10's structures, and not those methods' own minima or saddles. RPBE has no dispersion term, so can put a state that dispersion binds, as it does a large adsorbed molecule, far too high. Short launches in RPBE start each run, seed its spins, and print the charges of r²SCAN+rVV10's orbitals, which they then hold still. Their energies and forces, of which VASP can warn, aren't used. HSE06's exact exchange is on VASP's coarser grid (PRECFOCK = Fast), which by an estimate puts about 1% of such cases off by 0.02 to 0.05 eV, or over 10% of a small value.", "search": "Paths were searched with the potential PET-MAD (PET-MAD-S 1.6, learned from r²SCAN without spin), with D3(BJ) added. From 1 choice of reacting atoms it relaxed 112 poses with the bonds half made, tried to climb from 16 of them to saddles, and drove the bonds from 26 other starts, and found 11 paths, repeats included. 2 of the lowest paths were then tried in DFT. The record gives the lowest, preferring those without side reactions. Each saddle has a negative curvature in DFT, and was followed down on both sides. A lower path, or another reaction altogether, may exist. Beside those counts, a second search from 32 new starts, with another learned potential, offered DFT one further path. The path that is given came from it. The lowest product was also sought by a second search, from new starts.", "zero_point_terms": "They are harmonic, from the vibrations of 9 atoms at and around the reacting bonds, with all the others held. DFT's are from central differences of 0.03 Å, which soften the turning of an X–H, so that a free H₂'s or HF's reads up to about 200i cm⁻¹. None is given for a value whose free molecule isn't wholly among those atoms."}, "known_errors": ["This sort of step hasn't been checked against measurements. Where 17 saddles from the same search were set against experiments, mostly for small molecules on silicon and metals, r²SCAN+rVV10's energy from the gas was off by 0.38 eV on average (70% of their mean size), and too low in 16. These checks, and any counts of repeated searches, are from calculations in our DFT code, another code. The quickest 26 of 28 steps that were searched afresh in both codes had the same sort of outcome, though in one a search found only a part of the path. Their r²SCAN+rVV10 barriers and other energies differed by a mean 0.018 eV (under 2%), and by at most 0.05 eV but for two reaction energies (0.13 and 0.28 eV), whose searches probably found different products. The other 2 weren't compared.", "In a random 44 steps with a whole barrier, a harder search from another seed moved that by a mean 0.04 eV (3%), and lowered no highest saddle by over 0.05 eV, but in two it found only a barrier 0.3 or 0.5 eV (5 or 48%) higher. Of eight with a partial or stray path, it lowered one by 1.05 eV (75% of those barriers' mean). Of 11 with no barrier, it gave a saddle in one. ", "Energies are electronic ones, extrapolated to no smearing, with no zero-point, thermal or entropy terms and no spin–orbit coupling. They hold for this slab and coverage, and the slab's size wasn't varied for this case.", "A surface that earlier steps prepared may not be in its lowest form. "], "doubts": ["Some of these results are doubtful; see the notes after them."], "reacting_bonds": {"mechanism_searched": "The reacting In atom and its Cl₃ are drawn away from every atom that holds them. They may rest on others before they desorb.", "site_and_mechanism": "directly", "bonds_to_break": ["In103–O85", "In103–O88", "In103–O118", "Cl121–In97", "Cl123–In99"]}, "outcome": "Three saddles were found on the path. The step's largest rise is from intermediate 1 to the products apart. The group first moves to another site (In97–Cl125, In102–Cl123 and In103–O114 formed), so the saddles are those of that move, and not of its leaving.", "values": [{"quantity": "barrier, for a move to another site, with further reactions", "definition": "The energy of saddle 3 less that of intermediate 1. It's the path's largest rise from a minimum to a later saddle. Each method takes its own largest such value, among the sound states that it calculated, so in RPBE it's from the surface before the step to saddle 1. It isn't that of the equation as written, since other bonds have changed too (in intermediate 1, In103–Cl125 parted).", "eV": {"r²SCAN+rVV10": 1.17, "HSE06-D3(BJ)": 1.13, "rev-vdW-DF2": 0.79, "RPBE": 0.41}, "agreement": "The slab's 3 methods with dispersion span 0.38 eV, or 32% of r²SCAN+rVV10's value.", "zero_point_term_to_add_eV": {"r²SCAN+rVV10": -0.01}}, {"quantity": "reverse barrier, for a move to another site", "definition": "The energy of saddle 3 less that of the path's end. It's the largest such rise on the way back from the path's end. Each method takes its own largest such value, among the sound states that it calculated, so in RPBE it's from the path's end to saddle 1.", "eV": {"r²SCAN+rVV10": 0.91, "HSE06-D3(BJ)": 0.98, "rev-vdW-DF2": 0.81, "RPBE": 1.29}, "agreement": "The slab's 3 methods with dispersion span 0.17 eV, or 19% of r²SCAN+rVV10's value.", "zero_point_term_to_add_eV": {"r²SCAN+rVV10": 0.0}}, {"quantity": "largest rise, with further reactions", "definition": "Each method's own largest rise from one state to a later one, between the reactants and the products, among the states that it calculated. In r²SCAN+rVV10 it's from intermediate 1 to the products apart. It isn't that of the equation as written, since other bonds have changed too (in intermediate 1, In103–Cl125 parted).", "eV": {"r²SCAN+rVV10": 3.04, "HSE06-D3(BJ)": 3.03, "rev-vdW-DF2": 2.34, "RPBE": 1.26}, "agreement": "The slab's 3 methods with dispersion span 0.70 eV, or 23% of r²SCAN+rVV10's value."}, {"quantity": "reaction energy", "definition": "The energy of the products apart less that of the surface before the step. It's negative where the step releases energy. The surface after is the lowest of 3 relaxed forms.", "eV": {"r²SCAN+rVV10": 2.99, "HSE06-D3(BJ)": 2.99, "rev-vdW-DF2": 2.31, "RPBE": 0.37}, "agreement": "The slab's 3 methods with dispersion agree on the sign, and span 0.68 eV, or 23% of r²SCAN+rVV10's value. RPBE, without dispersion, has the same sign as r²SCAN+rVV10."}, {"quantity": "reaction energy before anything leaves, for a move to another site", "definition": "The energy of the path's end less that of the surface before the step.", "eV": {"r²SCAN+rVV10": 0.21, "HSE06-D3(BJ)": 0.12, "rev-vdW-DF2": -0.04, "RPBE": -0.89}, "agreement": "The slab's 3 methods with dispersion disagree on the sign, and span 0.25 eV, or 119% of r²SCAN+rVV10's value. RPBE, without dispersion, has the opposite sign to r²SCAN+rVV10.", "zero_point_term_to_add_eV": {"r²SCAN+rVV10": 0.0}}, {"quantity": "desorption energy of what leaves", "definition": "The energy of the products apart less that of the path's end. It includes the surface's relaxation afterwards, and no barrier to it was searched for.", "eV": {"r²SCAN+rVV10": 2.78, "HSE06-D3(BJ)": 2.87, "rev-vdW-DF2": 2.34, "RPBE": 1.26}, "agreement": "The slab's 3 methods with dispersion agree on the sign, and span 0.53 eV, or 19% of r²SCAN+rVV10's value. RPBE, without dispersion, has the same sign as r²SCAN+rVV10."}], "notes": ["Where two minima follow each other on the path, the saddle between them wasn't located. They can differ in conformation or in bonding.", "A separate search over sites and conformers found no product of this equation alone that lies more than 0.05 eV below this path's.", "No rate is given, since the barrier or the vibrations that were calculated don't support one."], "states": {"about": "All of these are r²SCAN+rVV10's, unless a key names another method. An atom's number is its place in the cell, and a bonded neighbour is any atom within about 1.3 times the sum of the covalent radii, which at a saddle can be a mere contact. Energies count from the surface before the step, with any arriving gas far away. An imaginary wavenumber is from DFT's curvature along a direction that the optimiser's model gave, so its size is roughly a lower limit. Stiff vibrations are the harmonic ones above 1300 cm⁻¹, of the atoms around the reacting bonds alone. A slab's gap and edges are those of the whole thin slab at its k-points, surface states and underside included, so they aren't the material's own. Where a molecule has no bound empty level, its LUMO is a state of its box. The dipole is the whole cell's, and is positive where its positive end is on top. Bader's charges are from VASP's smooth valence density, in basins that critic2 found, and in tests lay up to 0.23 e from those of our DFT code (about 6% of Si's, and 10% of H's). ", "in_order": [{"state": "the surface before the step", "is": "a minimum", "energy_eV": 0.0, "lengths_Å": {"In103–O85": 2.2, "In103–O88": 2.17, "In103–O118": 2.52, "Cl121–In97": 2.54, "Cl123–In99": 2.51}, "stiff_vibrations_per_cm": [3744], "bonded_neighbours_Å": {"O85": "In103 2.20, In61 2.24, In95 2.27, In97 2.32", "O88": "In103 2.17, In99 2.24, In68 2.24, In106 2.27", "In97": "O114 2.12, O90 2.13, O71 2.21, O91 2.22, O85 2.32, Cl121 2.54", "In99": "O113 2.09, O109 2.18, O77 2.23, O88 2.24, O90 2.32, Cl123 2.51", "In103": "O88 2.17, O85 2.20, O118 2.52, Cl125 2.45, Cl121 2.57, Cl123 2.73", "O118": "H122 0.97, In95 2.21, In100 2.22, In103 2.52", "Cl121": "In97 2.54, In103 2.57", "Cl123": "In99 2.51, In103 2.73"}, "bader_charges_e": {"O85": -1.29, "O88": -1.26, "In97": 1.88, "In99": 1.89, "In103": 1.8, "O118": -1.33, "Cl121": -0.6, "Cl123": -0.63}, "gap_eV": {"r²SCAN+rVV10": 1.42, "HSE06-D3(BJ)": 2.3}, "band_edges_from_the_vacuum_eV": {"r²SCAN+rVV10": {"highest_filled": -6.95, "lowest_empty": -5.53}, "HSE06-D3(BJ)": {"highest_filled": -7.58, "lowest_empty": -5.28}}, "dipole_e_Å": -0.51}, {"state": "the path's start", "is": "a minimum", "energy_eV": 0.0, "lengths_Å": {"In103–O85": 2.2, "In103–O88": 2.17, "In103–O118": 2.53, "Cl121–In97": 2.54, "Cl123–In99": 2.51}}, {"state": "saddle 1", "is": "a saddle", "energy_eV": 0.62, "lengths_Å": {"In103–O85": 2.22, "In103–O88": 2.19, "In103–O118": 2.42, "Cl121–In97": 4.0, "Cl123–In99": 2.55}, "stiff_vibrations_per_cm": [3527], "bonded_neighbours_Å": {"O85": "In97 2.21, In95 2.22, In103 2.22, In61 2.32", "O88": "In99 2.19, In103 2.19, In106 2.26, In68 2.29", "In97": "O90 2.09, O114 2.12, O91 2.19, O71 2.19, O85 2.21", "In99": "O113 2.08, O109 2.16, O88 2.19, O77 2.21, O90 2.42, Cl123 2.55", "In103": "O88 2.19, O85 2.22, O118 2.42, Cl121 2.49, Cl125 2.59, Cl123 2.63", "O118": "H122 0.98, In100 2.16, In95 2.36, In103 2.42", "Cl121": "In103 2.49", "Cl123": "In99 2.55, In103 2.63"}, "bader_charges_e": {"O85": -1.27, "O88": -1.26, "In97": 1.87, "In99": 1.89, "In103": 1.79, "O118": -1.33, "Cl121": -0.62, "Cl123": -0.62}, "gap_eV": {"r²SCAN+rVV10": 1.46, "HSE06-D3(BJ)": 2.35}, "dipole_e_Å": -0.67, "other_bonds_since_the_reactants": "In106–Cl125 formed"}, {"state": "intermediate 1", "is": "a minimum", "energy_eV": -0.05, "lengths_Å": {"In103–O85": 2.19, "In103–O88": 2.13, "In103–O118": 2.39, "Cl121–In97": 5.34, "Cl123–In99": 3.25}, "stiff_vibrations_per_cm": [3667], "bonded_neighbours_Å": {"O85": "In61 2.19, In103 2.19, In95 2.25, In97 2.28", "O88": "In103 2.13, In99 2.16, In68 2.27, In106 2.34", "In97": "O114 2.12, O90 2.13, O71 2.24, O91 2.26, O85 2.28, Cl123 2.57", "In99": "O113 2.09, O109 2.11, O88 2.16, O77 2.20, O90 2.26", "In103": "O88 2.13, O85 2.19, O118 2.39, O115 2.44, O83 2.50, Cl121 2.44, Cl123 2.72", "O118": "H122 0.97, In100 2.20, In95 2.21, In103 2.39", "Cl121": "In103 2.44", "Cl123": "In97 2.57, In103 2.72"}, "bader_charges_e": {"O85": -1.29, "O88": -1.26, "In97": 1.89, "In99": 1.91, "In103": 1.87, "O118": -1.34, "Cl121": -0.61, "Cl123": -0.64}, "gap_eV": {"r²SCAN+rVV10": 1.04, "HSE06-D3(BJ)": 1.85}, "dipole_e_Å": -0.84, "other_bonds_since_the_reactants": "O83–In103, In97–Cl123, In103–O115 and In106–Cl125 formed, and In103–Cl125 parted"}, {"state": "intermediate 2", "is": "a minimum", "energy_eV": 0.79, "lengths_Å": {"In103–O85": 2.15, "In103–O88": 3.61, "In103–O118": 2.27, "Cl121–In97": 4.73, "Cl123–In99": 3.89}, "other_bonds_since_the_reactants": "In97–Cl123 formed"}, {"state": "saddle 2", "is": "a saddle", "energy_eV": 1.03, "lengths_Å": {"In103–O85": 2.96, "In103–O88": 4.17, "In103–O118": 2.16, "Cl121–In97": 5.16, "Cl123–In99": 4.0}, "stiff_vibrations_per_cm": [3605], "bonded_neighbours_Å": {"O85": "In95 2.16, In97 2.19, In61 2.25", "O88": "In99 2.09, In68 2.14, In106 2.17", "In97": "O90 2.13, O114 2.17, O85 2.19, O71 2.20, O91 2.23, Cl123 2.60", "In99": "O88 2.09, O113 2.09, O77 2.19, O109 2.20, O90 2.28", "In103": "O118 2.16, Cl121 2.36, Cl125 2.37, Cl123 2.46", "O118": "H122 0.98, In103 2.16, In100 2.34, In95 2.36", "Cl121": "In103 2.36", "Cl123": "In103 2.46, In97 2.60"}, "bader_charges_e": {"O85": -1.27, "O88": -1.22, "In97": 1.88, "In99": 1.88, "In103": 1.71, "O118": -1.28, "Cl121": -0.59, "Cl123": -0.59}, "gap_eV": {"r²SCAN+rVV10": 1.42, "HSE06-D3(BJ)": 2.39}, "dipole_e_Å": -0.5}, {"state": "intermediate 3", "is": "a minimum", "energy_eV": 0.95, "lengths_Å": {"In103–O85": 3.69, "In103–O88": 4.67, "In103–O118": 2.14, "Cl121–In97": 5.46, "Cl123–In99": 3.68}, "other_bonds_since_the_reactants": "In97–Cl123 formed"}, {"state": "intermediate 4", "is": "a minimum", "energy_eV": 1.01, "lengths_Å": {"In103–O85": 3.22, "In103–O88": 4.88, "In103–O118": 2.29, "Cl121–In97": 5.26, "Cl123–In99": 4.44}, "other_bonds_since_the_reactants": "In97–Cl123 and In103–O114 formed"}, {"state": "saddle 3", "is": "a saddle", "energy_eV": 1.12, "lengths_Å": {"In103–O85": 3.55, "In103–O88": 5.22, "In103–O118": 3.0, "Cl121–In97": 5.35, "Cl123–In99": 4.82}, "stiff_vibrations_per_cm": [3711], "bonded_neighbours_Å": {"O85": "In61 2.13, In95 2.14, In97 2.16", "O88": "In99 2.09, In68 2.14, In106 2.17", "In97": "O90 2.08, O85 2.16, O71 2.18, O114 2.24, O91 2.25, Cl123 2.84", "In99": "O88 2.09, O113 2.09, O77 2.19, O109 2.21, O90 2.27", "In103": "O114 2.16, Cl121 2.31, Cl125 2.37, Cl123 2.49", "O118": "H122 0.97, In95 2.21, In100 2.24", "Cl121": "In103 2.31", "Cl123": "In103 2.49, In97 2.84"}, "bader_charges_e": {"O85": -1.23, "O88": -1.22, "In97": 1.87, "In99": 1.88, "In103": 1.68, "O118": -1.27, "Cl121": -0.55, "Cl123": -0.64}, "gap_eV": {"r²SCAN+rVV10": 1.4, "HSE06-D3(BJ)": 2.37}, "dipole_e_Å": -0.41, "other_bonds_since_the_reactants": "In103–O114 formed"}, {"state": "the path's end", "is": "a minimum", "energy_eV": 0.21, "lengths_Å": {"In103–O85": 4.3, "In103–O88": 6.37, "In103–O118": 4.08, "Cl121–In97": 5.46, "Cl123–In99": 7.54}, "stiff_vibrations_per_cm": [3764], "bonded_neighbours_Å": {"O85": "In97 2.12, In95 2.13, In61 2.15", "O88": "In99 2.09, In68 2.16, In106 2.18", "In97": "O90 2.09, O85 2.12, O71 2.19, O91 2.23, O114 2.28, Cl125 2.75", "In99": "O113 2.09, O88 2.09, O77 2.17, O109 2.19, O90 2.27", "In103": "O114 2.07, Cl121 2.30, Cl125 2.42, Cl123 2.43", "O118": "H122 0.97, In100 2.18, In95 2.20", "Cl121": "In103 2.30", "Cl123": "In103 2.43, In102 2.77"}, "bader_charges_e": {"O85": -1.24, "O88": -1.23, "In97": 1.89, "In99": 1.87, "In103": 1.69, "O118": -1.29, "Cl121": -0.54, "Cl123": -0.61}, "gap_eV": {"r²SCAN+rVV10": 1.43, "HSE06-D3(BJ)": 2.41}, "dipole_e_Å": -0.15, "other_bonds_since_the_reactants": "In97–Cl125, In102–Cl123 and In103–O114 formed"}, {"state": "the surface after the step", "is": "a minimum", "stiff_vibrations_per_cm": [3788], "bonded_neighbours_Å": {"O85": "In61 2.13, In95 2.16, In97 2.16", "O88": "In99 2.09, In68 2.16, In106 2.18", "In97": "O90 2.09, O114 2.11, O85 2.16, O71 2.17, O91 2.28", "In99": "O113 2.08, O88 2.09, O77 2.17, O109 2.21, O90 2.31", "O118": "H122 0.96, In100 2.16, In95 2.20"}, "bader_charges_e": {"O85": -1.24, "O88": -1.22, "In97": 1.86, "In99": 1.87, "O118": -1.28}, "gap_eV": {"r²SCAN+rVV10": 1.41, "HSE06-D3(BJ)": 2.37}, "band_edges_from_the_vacuum_eV": {"r²SCAN+rVV10": {"highest_filled": -6.31, "lowest_empty": -4.9}, "HSE06-D3(BJ)": {"highest_filled": -7.0, "lowest_empty": -4.63}}, "dipole_e_Å": 0.15}, {"state": "the leaving gas", "is": "a molecule of InCl₃", "bonded_neighbours_Å": {"In103": "Cl121 2.30, Cl125 2.30, Cl123 2.30", "Cl121": "In103 2.30", "Cl123": "In103 2.30"}, "bader_charges_e": {"In103": 1.59, "Cl121": -0.53, "Cl123": -0.53}, "homo_lumo_gap_eV": {"r²SCAN+rVV10": 4.8, "HSE06-D3(BJ)": 5.73}}]}, "structures": {"about": "Positions in Å of the reacting groups and the atoms that hold them, with the vacuum along +z. The minima and saddles are r²SCAN+rVV10's. The slab is periodic in its plane, so two bonded atoms may be printed a cell apart.", "the path's start": "In61 3.56 10.36 10.03; In68 1.58 13.53 10.30; O71 1.92 9.01 10.55; O77 -0.30 12.50 10.82; O85 3.61 10.77 12.23; O88 1.96 13.15 12.48; O90 0.34 10.27 12.48; O91 1.55 6.95 12.61; In95 5.39 9.47 12.76; In97 2.09 9.10 12.75; In99 -0.10 12.48 13.03; In100 7.20 12.37 13.14; In102 3.69 6.18 12.80; In103 3.16 12.08 13.93; In106 1.65 15.31 13.12; O109 -0.30 14.63 13.30; O113 -1.93 11.56 13.46; O114 3.92 8.13 13.26; O118 5.54 11.24 14.08; Cl121 2.42 9.92 15.13; H122 5.65 11.17 15.04; Cl123 0.90 12.74 15.32; Cl125 4.19 13.17 15.87", "saddle 1": "In61 3.57 10.36 10.03; In68 1.58 13.52 10.33; O71 1.96 8.99 10.50; O77 -0.30 12.49 10.82; O85 3.50 10.71 12.32; O88 1.93 13.08 12.55; O90 0.28 10.14 12.32; O91 1.56 6.95 12.59; In95 5.32 9.56 12.85; In97 2.04 9.08 12.68; In99 -0.11 12.42 13.02; In100 7.28 12.45 13.13; In102 3.73 6.24 12.86; In103 3.09 12.02 14.07; In106 1.70 15.22 13.24; O109 -0.28 14.52 13.49; O113 -1.95 11.53 13.42; O114 3.81 8.20 13.45; O118 5.48 11.62 13.99; Cl121 3.80 10.55 15.96; H122 5.50 11.40 14.94; Cl123 0.81 11.09 14.99; Cl125 2.39 13.98 15.61", "saddle 2": "In61 3.57 10.38 10.06; In68 1.55 13.55 10.25; O71 1.93 9.00 10.51; O77 -0.37 12.47 10.69; O85 3.64 10.63 12.30; O88 1.82 13.23 12.35; O90 0.34 10.29 12.39; O91 1.56 6.97 12.56; In95 5.38 9.41 12.68; In97 2.10 9.13 12.70; In99 -0.07 12.49 12.86; In100 7.20 12.38 13.10; In102 3.70 6.21 12.87; In103 3.73 10.92 15.24; In106 1.67 15.26 13.08; O109 -0.28 14.56 13.57; O113 -1.87 11.59 13.46; O114 3.87 8.16 13.48; O118 5.67 11.09 14.31; Cl121 4.81 9.84 17.04; H122 6.21 10.73 15.04; Cl123 1.59 9.69 15.19; Cl125 2.80 13.04 15.72", "saddle 3": "In61 3.55 10.35 10.00; In68 1.55 13.56 10.26; O71 1.86 9.00 10.48; O77 -0.37 12.48 10.71; O85 3.60 10.58 12.12; O88 1.80 13.26 12.36; O90 0.33 10.33 12.45; O91 1.61 6.97 12.50; In95 5.38 9.54 12.68; In97 2.04 9.18 12.65; In99 -0.08 12.52 12.89; In100 7.17 12.35 13.20; In102 3.67 6.26 12.90; In103 3.49 9.43 15.47; In106 1.66 15.30 13.08; O109 -0.29 14.60 13.58; O113 -1.88 11.61 13.47; O114 3.83 8.29 13.67; O118 5.76 10.99 14.30; Cl121 4.93 8.71 17.12; H122 6.33 10.60 14.98; Cl123 1.17 8.53 15.27; Cl125 2.67 11.64 15.23", "the path's end": "In61 3.57 10.34 10.02; In68 1.57 13.55 10.26; O71 1.88 9.01 10.50; O77 -0.36 12.48 10.70; O85 3.61 10.58 12.16; O88 1.80 13.25 12.38; O90 0.33 10.33 12.45; O91 1.56 7.03 12.56; In95 5.38 9.57 12.76; In97 2.08 9.20 12.67; In99 -0.10 12.52 12.85; In100 7.20 12.37 13.19; In102 3.60 6.14 12.88; In103 3.50 8.04 15.62; In106 1.64 15.32 13.07; O109 -0.29 14.58 13.59; O113 -1.87 11.61 13.47; O114 3.89 8.16 13.60; O118 5.72 11.17 14.23; Cl121 5.01 8.64 17.25; H122 6.06 10.87 15.08; Cl123 2.76 5.72 15.48; Cl125 1.49 9.37 15.35"}, "notes_on_the_results": {"doubts": ["In103–O88 parted between intermediate 1 and intermediate 2, where no saddle was located, so the saddles given are those of other parts of the step.", "Intermediate 2 lies 0.83 eV above intermediate 1. No path up to it was converged, so a higher saddle may lie there.", "By intermediate 1, In103–Cl125 parted too. The equation doesn't show that, and the energies include it."]}, "run_times": ["search for the lowest product with the learned potential PET-MAD and D3(BJ), 5 runs (122 to 126 atoms): 365 to 710 s each on 16 vCPUs (AMD EPYC).", "r²SCAN+rVV10 relaxation in VASP, with the learned potential PET-MAD choosing the steps (120 atoms): 1,173 s on 16 vCPUs (AMD EPYC).", "r²SCAN+rVV10 single point in VASP, after a rough start in RPBE, 26 runs (120 to 126 atoms): 404 to 3,129 s each on 32 vCPUs (AMD EPYC, Intel Xeon).", "r²SCAN+rVV10 relaxation of a molecule in VASP, with the learned potential PET-MAD choosing the steps, 3 runs (2 to 4 atoms): 57 to 200 s each on 8 vCPUs (AMD EPYC).", "r²SCAN+rVV10 single point of a molecule in VASP, after a rough start in RPBE, 3 runs (2 to 4 atoms): 91 to 121 s each on 8 vCPUs (AMD EPYC).", "r²SCAN+rVV10 relaxation in VASP, with the learned potential PET-MAD choosing the steps, 15 runs (122 to 126 atoms): 576 to 2,110 s each on 32 vCPUs (AMD EPYC, Intel Xeon).", "relaxations with the learned potential PET-MAD and D3(BJ) (126 atoms): 273 s on 8 vCPUs (AMD EPYC).", "search for the step's paths with the learned potential PET-MAD and D3(BJ) (126 atoms): 8,490 s on 16 vCPUs (AMD EPYC).", "starts for a second search with the learned potential PET-MAD and D3(BJ) (126 atoms): 345 s on 8 vCPUs (AMD EPYC).", "searches for saddles and their ends with a learned potential, and not DFT (126 atoms): 83 s on one shared H100.", "single points on a second search's paths with the learned potential PET-MAD and D3(BJ) (126 atoms): 78 s on 4 vCPUs (AMD EPYC).", "r²SCAN+rVV10 search for saddles and their ends in VASP, with the learned potential PET-MAD choosing the steps (126 atoms): 24,644 s on 32 vCPUs (AMD EPYC).", "first guesses at the step's saddles with the learned potential PET-MAD and D3(BJ) (126 atoms): 462 s on 16 vCPUs (AMD EPYC).", "relaxations with a learned potential, and not DFT (122 atoms): 10 s on one shared H100.", "checks of the proposed structures with the learned potential PET-MAD and D3(BJ) (126 atoms): 44 s on 8 vCPUs (Intel Xeon).", "rev-vdW-DF2 single point of a molecule in VASP, after a rough start in RPBE (4 atoms): 41 s on 8 vCPUs (AMD EPYC).", "RPBE single point of a molecule in VASP, after a rough start in RPBE (4 atoms): 25 s on 8 vCPUs (AMD EPYC).", "HSE06-D3(BJ) single point of a molecule in VASP, after a rough start in RPBE (4 atoms): 38 s on 8 vCPUs (AMD EPYC).", "rev-vdW-DF2 single point in VASP, after a rough start in RPBE, 7 runs (122 to 126 atoms): 532 to 790 s each on 16 vCPUs (AMD EPYC, Intel Xeon).", "RPBE single point in VASP, after a rough start in RPBE, 7 runs (122 to 126 atoms): 403 to 629 s each on 16 vCPUs (AMD EPYC, Intel Xeon).", "HSE06-D3(BJ) single point in VASP, after a rough start in RPBE, 7 runs (122 to 126 atoms): 1,418 to 2,485 s each on 32 vCPUs (AMD EPYC, Intel Xeon).", "r²SCAN+rVV10 force constants by finite differences in VASP, 7 runs (122 to 126 atoms): 5,672 to 16,073 s each on 32 vCPUs (AMD EPYC, Intel Xeon).", "r²SCAN+rVV10 force constants by finite differences in VASP (4 atoms): 520 s on 8 vCPUs (AMD EPYC)."]}